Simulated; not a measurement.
{"step": "Ni(tmeda)* → Ni* + tmeda*", "covered_by": "Ni*, 18 in the cell, or 15.6 a nm²", "abbreviations": {"tmeda": "tetramethylethylenediamine, C6H16N2"}, "face": "NiSi₂(111)", "about": "Part of a network of reactions for the thermal atomic layer deposition of NiSi2 on itself. The slab was cut from the crystal at rev-vdW-DF2's lattice (a = 5.437 Å), and is 10.9 Å thick, with its lowest 50% of atoms held and Si outermost. In rev-vdW-DF2 it had the lowest surface energy of 18 endings of 9 low-index faces that aren't polar, each in its smallest cell, at chemical potentials midway between those of the film's equilibria with its two neighbouring solids. In rev-vdW-DF2's tests of this slab with Cl, CO and an adatom, a finer k-mesh than the energies' moved an energy of adsorption by up to 0.02 eV (2.5%), a wider cell (where the site was the same) by 0.009 eV (1.1%), and more held layers by 0.01 eV (1.2%), where the percentages are of those energies' mean size.", "method": "Plane-wave PAW DFT in our DFT code. rev-vdW-DF2 made the structures and vibrations, from starts that learned potentials proposed, and r²SCAN+rVV10, optB88-vdW and RPBE are single points on those structures. optB88-vdW is close kin to rev-vdW-DF2, so their agreement shows little. RPBE has no dispersion, so it binds large fragments too weakly, to the slab and to each other. A star marks what is adsorbed. Energies are electronic, with no zero-point energy unless they say so. PET-MAD ran with D3 dispersion. The slab is Ni36Si72, with its lowest 54 atoms held, in a cell of 1.15 nm² by 30 Å, with a dipole correction. Its k-mesh is 2×2 shifted for structures and 3×3 shifted for energies, which are extrapolated from a Gaussian smearing of 0.2 eV. Each energy had a search for lower electronic states. rev-vdW-DF2's also tested for a magnet, and the other methods have spin only where it found one. But r²SCAN+rVV10, which favours magnets, was tried with spin on this layer in any case. In a bond or a structure the slab's atoms are marked (s) and the layer's (l), and z is from the slab's highest atom under the layer alone. Atoms count as bonded within 1.22 times the sum of their covalent radii plus 0.1 Å, and hollows of different stacking aren't told apart. Wavenumbers are with the slab held still, so by the reduced mass the stretch of a bond to one of its atoms is too low, by up to about half where that atom is much the lighter. The layer is held still too, so the stretch of a heavy atom's bond to one of its light atoms can be several times too low. The layer serves as the surface. Its atoms stay near their places in the lowest arrangement found in which all touch the slab, and none of the slab's moves by over about 1.8 Å. Each energy is taken against that layer alone. Whatever the equation names is added to the whole layer. Whether such a layer would form, or last at a process's temperature, isn't tested here. Each reactant and product is at its lowest found, in a cell of its own with the whole layer.", "the_layer_alone_in_rev-vdW-DF2": {"copies_by_their_bonds": {"Ni to 3 Ni and 4 Si": 9, "Ni to 1 Ni and 3 Si": 9}, "contacts_of_bonding_length_between_copies": {"Ni–Ni": 27}, "it_rebuilds_the_face": "It moves atoms of the slab by up to about 1.4 Å."}, "search": "The learned potential PET-MAD began 32 scans, and refined the lowest. DFT tried 1 of its lowest paths, and a lower one may exist. Moves between sites are taken to be faster than the step.", "known_errors": ["Against 15 barriers of small molecules on Ru, Rh, Ir and NiAl, derived from measurements (three are those of functionals that match molecular beams, one of them RPBE), the mean absolute error was 0.41 eV (46% of the mean size) in rev-vdW-DF2, 0.50 (55%) in r²SCAN+rVV10, 0.35 (39%) in optB88-vdW and 0.16 (18%) in RPBE. On average rev-vdW-DF2 put the 7 from the gas 0.56 eV (77%) too low, the 5 splittings on the surface 0.29 eV (31%) too low and the 3 recombinations 0.28 eV (22%) too high. In rev-vdW-DF2, 29 differences between them of over 0.2 eV (0.87 on average) were 58% off, and 86% had the right sign. So rev-vdW-DF2 missed our pass mark (0.2 eV and 25%, with differences under 50% off and 85% right in sign). RPBE met it. Trends between faces are barely tested. No measured case had a halogen, a precursor or a large ligand, or was on Mo or a silicide.", "In all 26 whole reactions that were checked against tabulated enthalpies (of metal halides, carbonyls and RuO₄), all four methods put the way from the gaseous precursor to the film too far uphill, by a mean 1.6 to 1.9 eV a molecule (47% to 57% of the mean size). Their spread doesn't show this error, and how it's shared among the steps is unknown.", "That check is of clean faces. Among spectators only two values were checked, water's binding among O on Ru and CO's barrier to burning among O on Rh (with 0.44 of a layer, against the measured 0.5), and the mean absolute error was 0.18 eV (20% of the mean size) in rev-vdW-DF2, 0.33 (37%) in r²SCAN+rVV10, 0.18 (21%) in optB88-vdW and 0.27 (30%) in RPBE. These are too few for a pass.", "A lower arrangement may exist. A fragment that is no step's reactant has seldom had such a start.", "Of 161 random states and tops on covered faces, a search twice as long from another seed found one lower by over 0.1 eV for 29 (18%), by 1.12 eV at most, and only a higher one for 25. It found one for 1 of the 2 that had none.", "In 14 random cases with no spin in the narrower cells, VASP's r²SCAN+rVV10 gave the saddles' heights over their two ends within 0.008 eV of this program's on average (1.0% of their mean size), and 0.04 eV at worst."], "outcome": "The top is a saddle that was converged on DFT's forces, with a negative curvature along its mode. DFT relaxations from its two sides gave the structures before and after it. Those could stop at 0.05 eV/Å, so either may be a shelf and no true minimum.", "top_above_the_reactants_eV": {"covered": {"rev-vdW-DF2": 0.63, "r²SCAN+rVV10": 0.65, "optB88-vdW": 0.7, "RPBE": 0.95, "range": "0.32 eV, 44% of their mean size (0.07 eV without RPBE)"}, "clean": {"rev-vdW-DF2": 0.48, "r²SCAN+rVV10": 0.5, "optB88-vdW": 0.46, "RPBE": 0.36}}, "top_above_the_products_eV": {"covered": {"rev-vdW-DF2": 0.69, "r²SCAN+rVV10": 0.69, "optB88-vdW": 0.73, "RPBE": 0.85, "range": "0.16 eV, 22% of their mean size (0.04 eV without RPBE)"}, "clean": {"rev-vdW-DF2": 0.39, "r²SCAN+rVV10": 0.41, "optB88-vdW": 0.36, "RPBE": 0.14}}, "reaction_energy_eV": {"covered": {"rev-vdW-DF2": -0.06, "r²SCAN+rVV10": -0.04, "optB88-vdW": -0.03, "RPBE": 0.09, "range": "0.15 eV, of values near zero (0.03 eV without RPBE)", "signs": "differ, but only by RPBE's"}, "clean": {"rev-vdW-DF2": 0.08, "r²SCAN+rVV10": 0.09, "optB88-vdW": 0.11, "RPBE": 0.23}}, "rise_of_the_top_from_the_clean_face_eV": {"rev-vdW-DF2": 0.52, "r²SCAN+rVV10": 0.45, "optB88-vdW": 0.54, "RPBE": 1.13, "range": "0.68 eV, 103% of their mean size (0.09 eV without RPBE)", "signs": "agree"}, "rates": {"about": "By transition-state theory, at kT/h over the highest in free energy of the top and the two sides, with no tunnelling, diffusion or count of equivalent paths. Where two fragments meet, a constant is per site, and is to be multiplied by both coverages. The adsorbate's atoms vibrate harmonically on a rigid slab, with imaginary modes and those under 50 cm⁻¹ raised to that, which understates the entropy of what is loosely bound. They leave out the layer's own vibrations and the entropy of its arrangements.", "°C": [200, 300, 400], "forward": {"rev-vdW-DF2_zero_point_change_to_the_top_eV": -0.02, "rev-vdW-DF2_prefactor_over_the_top_at_300_°C_per_s": "5.0e+11", "log10_rate_constant_per_s": {"rev-vdW-DF2": [5.2, 6.3, 7.1], "r²SCAN+rVV10": [4.9, 6.1, 6.9], "optB88-vdW": [4.5, 5.7, 6.6], "RPBE": [1.8, 3.5, 4.7], "range": [3.4, 2.8, 2.4], "range_without_RPBE": [0.7, 0.6, 0.5]}}, "backward": {"rev-vdW-DF2_zero_point_change_to_the_top_eV": -0.05, "rev-vdW-DF2_prefactor_over_the_top_at_300_°C_per_s": "1.8e+12", "log10_rate_constant_per_s": {"rev-vdW-DF2": [5.4, 6.6, 7.4], "r²SCAN+rVV10": [5.3, 6.5, 7.4], "optB88-vdW": [5.0, 6.2, 7.1], "RPBE": [3.6, 5.1, 6.2], "range": [1.8, 1.5, 1.2], "range_without_RPBE": [0.4, 0.4, 0.3]}}}, "in_rev-vdW-DF2": {"apart": {"Ni(tmeda)*": "Ni to 4 Ni and 3 Si; N to 1 Ni", "Ni*": "Ni to 4 Ni and 3 Si", "tmeda*": "N to 1 Ni (×2)"}, "along_the_path": {"before": {"eV_against_the_top_on_the_structures_mesh": -0.12, "parting_Ni1–C2_Å": 2.25, "bonded": "Ni to 3 Ni and 1 Si; N to 1 Ni (×2)"}, "top": {"eV_against_the_top_on_the_structures_mesh": 0.0, "parting_Ni1–C2_Å": 2.3, "bonded": "Ni to 3 Ni and 1 Si; N to 1 Ni (×2)"}, "after": {"eV_against_the_top_on_the_structures_mesh": -0.67, "parting_Ni1–C2_Å": 3.6, "bonded": "Ni to 4 Ni and 3 Si; N to 1 Ni (×2)"}}, "at_the_top": {"bonds_to_the_slab_Å": {"Ni1–Si(s)": [2.22], "Ni1–Ni(l)": [2.32, 2.32, 2.67], "N6–Ni(l)": [2.13], "N17–Ni(l)": [2.08]}, "own_bonds_Å": {"Ni1–C2": 2.3, "Ni1–H3": 1.8, "C2–N6": 1.48, "N6–C7": 1.48, "N6–C11": 1.5, "C11–C14": 1.53, "C14–N17": 1.5, "N17–C18": 1.49, "N17–C22": 1.48}, "bader_charge_e": -0.02, "bader_charges_e": {"Ni1": -0.09, "C2": 0.23, "N6": -0.91, "C7": 0.29, "C11": 0.28, "C14": 0.28, "N17": -0.92, "C18": 0.28, "C22": 0.29}, "work_function_eV": {"the_layer_alone": 4.96, "with_it": 3.31}, "wavenumbers_cm-1": "28 65 71 89 150 165 173 178 191 206 212 224 265 284 308 326 337 345 412 451 461 472 507 537 786 807 860 953 967 981 1001 1034 1049 1059 1088 1115 1132 1152 1165 1205 1215 1272 1303 1317 1340 1381 1389 1396 1404 1412 1419 1421 1427 1435 1437 1441 1450 1456 1506 2572 2835 2859 2872 2877 2878 2882 2887 2940 2947 2981 2999 2999 3024 3038 3044", "structure_Å": "Ni1 0.00 0.00 1.70; C2 -1.18 1.16 3.30; H3 -1.04 0.04 3.17; H4 -1.07 1.32 4.39; H5 -0.41 1.77 2.77; N6 -2.54 1.52 2.84; C7 -3.48 0.55 3.46; H8 -4.51 0.74 3.14; H9 -3.41 0.61 4.57; H10 -3.21 -0.46 3.13; C11 -2.81 2.92 3.30; H12 -2.45 3.02 4.34; H13 -2.19 3.57 2.67; C14 -4.29 3.31 3.23; H15 -4.83 2.65 2.53; H16 -4.74 3.19 4.23; N17 -4.56 4.71 2.77; C18 -5.94 5.05 3.20; H19 -6.64 4.31 2.81; H20 -6.21 6.04 2.80; H21 -5.99 5.06 4.31; C22 -3.64 5.69 3.40; H23 -2.61 5.55 3.03; H24 -3.96 6.70 3.11; H25 -3.67 5.59 4.50; Si(s) -0.73 0.40 -0.36; Ni(l) 1.24 -0.74 -0.54; Ni(l) 1.28 1.50 0.49; Ni(l) -0.67 -1.88 0.51; Ni(l) -2.56 1.44 0.71; Ni(l) -4.49 4.79 0.69"}}, "notes": ["The equation's Ni* is a further atom on the whole layer, which is often bound more weakly than the layer's own, and its coverage isn't the layer's."], "doubts": ["Some of these results are doubtful; see the notes after them."], "notes_on_the_results": {"doubts": ["On a rigid slab the saddle has no imaginary mode, so its lowest one is left out of the rates.", "The top had the program's warning on its electronic state: unconfirmed state."]}, "run_times": ["a search for a fragment's layers with the learned potential PET-MAD (135 atoms): 3,081 s on 16 vCPUs (AMD EPYC).", "anneals by molecular dynamics, and relaxations with a learned potential, and not DFT (126 atoms): 50 s on one shared H100.", "relaxations with a learned potential, and not DFT (126 atoms): 1 s on one shared H100.", "rev-vdW-DF2 relaxation of a slab in our DFT code, 3 runs (126 atoms): 83 to 209 s each on 16 vCPUs (AMD EPYC, Intel Xeon).", "rev-vdW-DF2 single point on a slab in our DFT code, with a search for lower electronic states, 4 runs (126 to 151 atoms): 41 to 2,090 s each on 16 vCPUs (AMD EPYC, Intel Xeon).", "a search for a fragment's poses with the learned potential PET-MAD (151 atoms): 1,463 s on 16 vCPUs (Intel Xeon).", "a search for a step's saddles with the learned potential PET-MAD (151 atoms): 4,461 s on 16 vCPUs (Intel Xeon).", "rev-vdW-DF2 search for a saddle and its ends in our DFT code, with the learned potential PET-MAD choosing the steps (151 atoms): 983 s on 16 vCPUs (Intel Xeon).", "r²SCAN+rVV10 single point on a slab in our DFT code, with a search for lower electronic states, 2 runs (126 to 151 atoms): 452 to 603 s each on 16 vCPUs (Intel Xeon).", "optB88-vdW single point on a slab in our DFT code, with a search for lower electronic states, 2 runs (126 to 151 atoms): 66 to 110 s each on 16 vCPUs (AMD EPYC, Intel Xeon).", "RPBE single point on a slab in our DFT code, with a search for lower electronic states, 2 runs (126 to 151 atoms): 60 to 68 s each on 16 vCPUs (AMD EPYC).", "r²SCAN+rVV10 single point on a slab in our DFT code, with a search for lower electronic states, 2 runs (126 to 151 atoms): 729 to 9,264 s each on 32 vCPUs (Intel Xeon).", "rev-vdW-DF2 force constants of an adsorbate by finite differences in our DFT code, 5 runs (151 atoms): 679 to 1,151 s each on 16 vCPUs (AMD EPYC, Intel Xeon)."]}